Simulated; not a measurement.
{"formula": "Nb5Rh6Pd", "space_group": "Immm", "property": "Bader charges", "method": {"name": "r²SCAN, with Bader's analysis of the density", "program": "our DFT code", "known_error": "In our tests on over 100 crystals, our DFT code's and VASP's mean charges of an element differed by 0.01 e in the median, and by about 0.3 e at most, in perchlorates, where our DFT code's match a calculation with all the electrons."}, "notes": ["Sites are numbered by element in the order of the structure's list, and are given only where an element's atoms differ by 0.05 e or more.", "A Bader charge is not an oxidation state: in a salt it's usually smaller, and in an alloy it also counts how the atoms share the space.", "Our own script averages the atoms' charges, and gives any maximum of the density on a bond between two like atoms of a non-metal or metalloid to those atoms.", "Electrons between the atoms, as in an electride, count as an atom's unless the density has a maximum there."], "structure": {"cell": {"a": 4.014, "b": 7.64, "c": 12.022}, "sites": [["Nb", "2a", 0, 0, 0], ["Nb", "4i", 0, 0, 0.3353], ["Nb", "4j", 0.5, 0, 0.1578], ["Rh", "4h", 0, 0.2463, 0.5], ["Rh", "8l", 0, 0.2535, 0.1674], ["Pd", "2d", 0.5, 0, 0.5]], "relaxed_in": "r²SCAN", "starting_structure": "a calculated one from the Alexandria database"}, "values": {"mean_charges_e": {"Nb": 1.13, "Rh": -0.86, "Pd": -0.47}, "charges_of_unlike_sites_e": {"Nb1": 0.95, "Nb2": 1.29, "Nb3": 1.06, "Rh1": -0.8, "Rh2": -0.9}, "mean_basin_volumes_Å3": {"Nb": 13.3, "Rh": 17.1, "Pd": 15.6}}, "ground_state": {"method": "r²SCAN", "program": "our DFT code", "energy_above_hull_meV_per_atom": 39, "magnetic_order": "none"}, "run_times": {"this_property": ["Our DFT code, r²SCAN single point with Bader charges (12 atoms, 540 k-points): 29 s on 16 vCPUs (Intel Xeon)."]}}